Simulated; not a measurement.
{"formula": "FeTaTe2", "space_group": "P2_1/c", "property": "plasma frequency and Fermi velocity", "method": {"name": "r²SCAN+rVV10", "program": "The DFT code and BoltzTraP2 26.3.1", "known_error": "In our tests on 28 metals, its plasma frequencies missed the measured ones by 13% in the median and were mostly too high, most of all in the magnets Fe and FeSn, at 1.7 and 2.6 times the measured."}, "notes": ["BoltzTraP2 interpolated the bands from 436 irreducible k-points. The sums over the Fermi surface are at 300 K, without spin–orbit coupling. The plasma frequency is Drude's, unscreened. All electrons are taken to have one mean free path λ, which isn't calculated. Correlations that make electrons heavier are left out.", "These are the figures of the magnetic order that is given, and can change much with that order.", "The remaining notes are on the crystal's structure and ground state.", "r²SCAN+rVV10 can give a metal moments that are too large, or that the real one lacks, and can choose the wrong order.", "r²SCAN puts the magnetic metals Cr, Fe and Co too low in energy beside many of their compounds, so this crystal's energy above the hull may be too high."], "caution": "Some of these results are doubtful; see the notes after them.", "values": {"plasma_frequency_eV": 1.07, "rms_fermi_velocity_1e5_m_per_s": 2.36, "resistivity_times_mean_free_path_1e-16_ohm_m2": 109, "lowest_plasma_frequency_eV": 0.73, "highest_plasma_frequency_eV": 1.39, "resistivity_times_mean_free_path_along_best_axis_1e-16_ohm_m2": 64.2, "resistivity_times_mean_free_path_along_worst_axis_1e-16_ohm_m2": 227, "spin_polarisation_of_current_percent": 89}, "structure": {"cell": {"a": 8.267, "b": 6.319, "c": 8.023, "beta": 116.02}, "sites": [["Fe", "4e", 0.1021, 0.1421, 0.059], ["Ta", "4e", 0.0208, 0.528, 0.8225], ["Te", "4e", 0.232, 0.75, 0.6495], ["Te", "4e", 0.3072, 0.24, 0.9016]], "relaxed_in": "r²SCAN+rVV10", "starting_structure": "a calculated one from the Alexandria database"}, "ground_state": {"method": "r²SCAN+rVV10", "program": "dft", "energy_above_hull_meV_per_atom": 48, "magnetic_order": "ferromagnetic", "kind_of_order_is_decided_in_this_method": false}, "notes_on_the_results": {"notes": ["The plasma frequency is 1.39 eV along b, 0.97 at 4° from [10−1] and 0.73 at 6° from [101], with a root mean square of 1.07.", "The resistivity times λ is 64.2 × 10⁻¹⁶ Ω m² along b, 134 at 3° from [10−1] and 227 along [101], with a harmonic mean of 109.", "The mean plasma frequency is 1.04 eV for the majority spin and 0.25 eV for the minority spin, which add in squares. In these sums the two spins have 0.16 and 0.03 states per eV and atom, with root-mean-square velocities of 2.49 and 1.45 × 10⁵ m/s. With one relaxation time, the current's spin polarisation is 89%, in favour of the majority spin.", "In this method it has few carriers, whose number rests on a slight overlap of the bands, so these figures are only rough.", "The remaining notes are on the crystal's structure and ground state.", "The magnetic order is undecided, since the lowest states are too close to rank with confidence."]}, "run_times": {"this_property": ["r²SCAN+rVV10 single point with band energies, 5 runs (16 atoms, 240 k-points, spin-polarised): from 59 s (bands at 65 k-points) to 1.9 min (bands at 320 k-points) on 16 vCPUs (AMD EPYC), summing to 7.6 min.", "BoltzTraP2, band interpolation and Boltzmann transport, 3 runs (16 atoms, 11 bands): from 3 s (65 irreducible k-points) to 5 s (436 irreducible k-points) on 4 vCPUs (AMD EPYC), summing to 12 s.", "Together these used 2.0 vCPU-hours."]}}